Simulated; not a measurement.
{"formula": "AgCoF4", "space_group": "Cmmm", "property": "refractive index and optical absorption", "method": {"name": "r²SCAN+U by independent particles, moved to HSE06's gap, without excitons, local fields, phonons or spin–orbit coupling", "program": "dft", "known_error": "We have no test on magnets, and in our tests on 54 other crystals with direct gaps over 1.2 eV, it missed the refractive index measured below the gap by 3% on average."}, "notes": ["The onsets share the error of HSE06's gap. In our tests on 44 magnetic insulators of 3d metals, HSE06 missed the measured gap, mostly an edge of absorption, by 0.7 eV on average, and was usually too wide.", "The remaining notes are on the crystal's structure and ground state.", "In our tests on five chlorides and bromides, the gap in r²SCAN with a U was up to 1.5 eV too narrow. We have tested no fluoride, whose gap may be several eV too narrow.", "r²SCAN+U can choose the wrong magnetic order, or give one to a crystal that really has none."], "caution": "Some of these results are doubtful; see the notes after them.", "structure": {"cell": {"a": 7.32, "b": 7.334, "c": 3.09}, "sites": [["Ag", "2a", 0, 0, 0], ["Co", "2c", 0.5, 0, 0.5], ["F", "4h", 0.2501, 0, 0.5], ["F", "4i", 0, 0.3268, 0]], "relaxed_in": "r²SCAN+U (U = 2.3 eV on Co)", "starting_structure": "a calculated one, made by putting other elements into a structure from the Materials Project or the Crystallography Open Database and relaxing it with the learned potential PET-OMat"}, "values": {"refractive_index_at_long_wavelengths": 1.93, "electronic_permittivity": 3.73, "refractive_index_at_589_nm": 2.45, "refractive_index_at_589_nm_by_polarisation": {"along a": 3.3, "along b": 1.74, "along c": 2.02}, "birefringence_at_long_wavelengths": 0.644, "birefringence_at_589_nm": 1.558, "abbe_number": null, "onset_of_direct_absorption_at_1_per_μm_eV": 2.25, "onset_above_band_gap_eV": 0.11, "onset_of_direct_absorption_at_10_per_μm_eV": 2.33, "direct_absorption_at_589_nm_per_μm": 0, "efficiency_of_an_ideal_solar_cell_0.5_μm_thick_by_direct_absorption_percent": 16.3}, "ground_state": {"method": "r²SCAN+U", "program": "dft", "energy_above_hull_meV_per_atom": 27, "magnetic_order": "antiferromagnetic"}, "notes_on_the_results": {"notes": ["Every transition is moved up by 1.41 eV, which makes the least direct gap 2.25 eV, as in HSE06. The band gap in HSE06 is 2.13 eV, and without phonons nothing is absorbed between the two.", "The transition across r²SCAN+U's least direct gap is weak: its Kane energy 2|p|²/m is 0.09 eV, as a mean over polarisations (0.27 along a, 0.00 along b and 0.00 along c). The first transition at that point whose mean Kane energy is 1 eV or more lies 1.27 eV higher. But absorption is strong just above that gap, so the transition across the least direct gap doesn't describe the edge.", "Some polarisation reaches 1 per μm at 2.25 eV, and at 2.39 eV all of them do, a spread of 0.14 eV. By axis, it is first reached at 2.25 eV along a, 2.39 eV along b and 2.33 eV along c.", "Up to 9 eV, the mean ε₂, smoothed by 0.1 eV, has 5 peaks, of which the lowest in energy and the most prominent are 6.7 at 2.4 eV, 5.5 at 3.5 eV, 1.7 at 5.7 eV and 2.6 at 8.3 eV.", "The mean index doesn't rise from 656 nm to 486, where it is 2.23 and 1.63, so it has no Abbe number.", "Sunlight (AM1.5G) offers 11.9 mA/cm² above the band gap of 2.13 eV, of which a film 500 nm thick on a mirror, with no reflection at its front, absorbs 9.7 by direct transitions. With only the radiative loss of a perfect absorber with that gap, a film's efficiency would be 16.3%. That is as uncertain as the absorption near the edge.", "The shift exceeds the gap that it corrects, so the strength of the absorption near the edge is uncertain. Where that absorption is strong, the index is uncertain too, even at long wavelengths. In a magnet one shift for all transitions is crude, and those within an ion's own shell, which colour many such crystals, are missing.", "The remaining notes are on the crystal's structure and ground state.", "The crystal lies 27 meV per atom above another structure of this formula, one built by analogy with a form of AgPdF₄, in space group P2_1/c."]}, "run_times": {"this_property": ["HSE06 single point with band energies (12 atoms, 63 k-points, bands at 10 k-points, spin-polarised): 32 s on 16 vCPUs (AMD EPYC).", "r²SCAN+U single point with independent-particle optics, 2 runs (12 atoms, 224 k-points, spin-polarised): 61 s (1 k-point for the optics, 26 empty bands) and 19 min (47 empty bands, k·p interpolation between the k-points) on 4 vCPUs (AMD EPYC).", "Together these used 89 vCPU-minutes."]}}